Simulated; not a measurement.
{"formula": "La3Cu3Ag", "space_group": "C2/m", "property": "Bader charges", "method": {"name": "r²SCAN, with Bader's analysis of the density", "program": "our DFT code", "known_error": "In our tests on over 100 crystals, our DFT code's and VASP's mean charges of an element differed by 0.01 e in the median, and by about 0.3 e at most, in perchlorates, where our DFT code's match a calculation with all the electrons."}, "notes": ["Sites are numbered by element in the order of the structure's list, and are given only where an element's atoms differ by 0.05 e or more.", "A Bader charge is not an oxidation state: in a salt it's usually smaller, and in an alloy it also counts how the atoms share the space.", "Our own script averages the atoms' charges, and gives any maximum of the density on a bond between two like atoms of a non-metal or metalloid to those atoms.", "Electrons between the atoms, as in an electride, count as an atom's unless the density has a maximum there."], "values": {"mean_charges_e": {"La": 1.2, "Cu": -0.92, "Ag": -0.86}, "charges_of_unlike_sites_e": {"La1": 1.36, "La2": 1.07, "La3": 1.18, "Cu1": -0.59, "Cu2": -1.09, "Cu3": -1.07}, "mean_basin_volumes_Å3": {"La": 25.8, "Cu": 22.2, "Ag": 23.5}}, "structure": {"cell": {"a": 10.547, "b": 4.42, "c": 15.241, "beta": 109.35}, "sites": [["La", "4i", 0.0468, 0, 0.3938], ["La", "4i", 0.1143, 0, 0.9245], ["La", "4i", 0.2444, 0, 0.2278], ["Cu", "4i", 0.3778, 0, 0.4561], ["Cu", "4i", 0.409, 0, 0.9222], ["Cu", "4i", 0.4627, 0, 0.7726], ["Ag", "4i", 0.253, 0, 0.6115]], "relaxed_in": "r²SCAN", "starting_structure": "a calculated one from the Alexandria database"}, "ground_state": {"method": "r²SCAN", "program": "our DFT code", "energy_above_hull_meV_per_atom": 41, "magnetic_order": "none"}, "run_times": {"this_property": ["Our DFT code, r²SCAN single point with Bader charges (14 atoms, 288 k-points): 32 s on 16 vCPUs (AMD EPYC)."]}}